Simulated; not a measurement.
{"series": "Core levels after adsorption of BH3 on α-Al₂O₃(0001)", "what_changes": "how the surface is ended", "about": "These values are gathered from the members' own records, and the series may have further members that aren't given here. A pair of members is compared in the methods that have both. The methods disagree on it if two put it in opposite orders, each by more than any stated margin, and it's otherwise too close to tell if one is within that margin. Signs are counted likewise. A percentage is null where the mean size is within the margin. Agreement between methods doesn't show that they're right.", "quantities": [{"quantity": "B 1s binding energy from the clean face's vacuum level, in eV", "methods_and_checks": ["Plane-wave PAW DFT in VASP 6.6.1, as the difference of total energies with and without a core hole, corrected on a surface for the hole's periodic images. Each functional takes the same structure, which r²SCAN+rVV10 in our DFT code relaxed, mostly from a learned potential's proposal. Each element's binding energies are tied to one measured line, so the functionals' agreement on their size shows little, and it's their changes between members that test them. The runs have a frozen core, and on our test molecules r²SCAN's 2p shifts of Al, Si, P and S were on average 6 to 7% larger than all-electron PySCF's, by up to 0.6 eV, and some metals' were off by as large a share or more. A small shift whose initial- and final-state parts nearly cancel can be off by a larger one. A member with unlike atoms of an element gives the sort that its note names. Unless the quantity names an element, that atom can be of another element from one member to the next, as the one that binds comes first. Outside metals each face has its own zero, its vacuum level, so a change of binding energy between faces includes that of their potentials, and spectra wouldn't show it as it stands. Members can differ in their site and coverage, and their own records have the known errors."], "members": [{"member": "bare α-Al₂O₃(0001)", "note": "1s of B in BH3, bonded to 3 H, and to O of the surface; its sort is unchecked against measurements", "r²SCAN": 194.75, "HSE06": 194.59, "PBEsol": 194.9}, {"member": "hydroxylated α-Al₂O₃(0001), with 15.3 bridging OH per nm²", "note": "1s of B in BH3, bonded to 3 H, and to O of the surface; its sort is unchecked against measurements", "r²SCAN": 193.26, "HSE06": 193.08, "PBEsol": 193.46}], "agreement": {"margin": 0.1, "all methods": {"on_each_member's_sign": {"agree": 2, "disagree": 0}, "on_each_pair's_order": {"agree": 1, "disagree": 0}}, "HSE06 against r²SCAN": {"on_each_member's_sign": {"agree": 2, "disagree": 0}, "on_each_pair's_order": {"agree": 1, "disagree": 0}, "mean_difference": -0.17, "mean_absolute_difference_as_percent_of_the_mean_size": 0.1, "mean_absolute_difference_in_changes_between_members_as_percent_of_their_mean_size": 1.3}, "PBEsol against r²SCAN": {"on_each_member's_sign": {"agree": 2, "disagree": 0}, "on_each_pair's_order": {"agree": 1, "disagree": 0}, "mean_difference": 0.175, "mean_absolute_difference_as_percent_of_the_mean_size": 0.1, "mean_absolute_difference_in_changes_between_members_as_percent_of_their_mean_size": 3.4}}}, {"quantity": "shift from free BH3's B bonded to 3 H, in eV", "methods_and_checks": ["Plane-wave PAW DFT in VASP 6.6.1, as the difference of total energies with and without a core hole, corrected on a surface for the hole's periodic images. Each functional takes the same structure, which r²SCAN+rVV10 in our DFT code relaxed, mostly from a learned potential's proposal. Each element's binding energies are tied to one measured line, so the functionals' agreement on their size shows little, and it's their changes between members that test them. The runs have a frozen core, and on our test molecules r²SCAN's 2p shifts of Al, Si, P and S were on average 6 to 7% larger than all-electron PySCF's, by up to 0.6 eV, and some metals' were off by as large a share or more. A small shift whose initial- and final-state parts nearly cancel can be off by a larger one. A member with unlike atoms of an element gives the sort that its note names. Unless the quantity names an element, that atom can be of another element from one member to the next, as the one that binds comes first. Outside metals each face has its own zero, its vacuum level, so a change of binding energy between faces includes that of their potentials, and spectra wouldn't show it as it stands. Members can differ in their site and coverage, and their own records have the known errors."], "members": [{"member": "bare α-Al₂O₃(0001)", "note": "1s of B in BH3, bonded to 3 H, and to O of the surface; counted from free BH3's B bonded to 3 H; its sort is unchecked against measurements", "r²SCAN": -3.09, "HSE06": -3.1, "PBEsol": -3.28}, {"member": "hydroxylated α-Al₂O₃(0001), with 15.3 bridging OH per nm²", "note": "1s of B in BH3, bonded to 3 H, and to O of the surface; counted from free BH3's B bonded to 3 H; its sort is unchecked against measurements", "r²SCAN": -4.57, "HSE06": -4.6, "PBEsol": -4.73}], "agreement": {"margin": 0.1, "all methods": {"on_each_member's_sign": {"agree": 2, "disagree": 0}, "on_each_pair's_order": {"agree": 1, "disagree": 0}}, "HSE06 against r²SCAN": {"on_each_member's_sign": {"agree": 2, "disagree": 0}, "on_each_pair's_order": {"agree": 1, "disagree": 0}, "mean_difference": -0.02, "mean_absolute_difference_as_percent_of_the_mean_size": 0.5, "mean_absolute_difference_in_changes_between_members_as_percent_of_their_mean_size": 1.4}, "PBEsol against r²SCAN": {"on_each_member's_sign": {"agree": 2, "disagree": 0}, "on_each_pair's_order": {"agree": 1, "disagree": 0}, "mean_difference": -0.175, "mean_absolute_difference_as_percent_of_the_mean_size": 4.6, "mean_absolute_difference_in_changes_between_members_as_percent_of_their_mean_size": 2.0}}}, {"quantity": "shift from the substrate's own line, of a surface atom that the species has changed, in eV", "methods_and_checks": ["Plane-wave PAW DFT in VASP 6.6.1, as the difference of total energies with and without a core hole, corrected on a surface for the hole's periodic images. Each functional takes the same structure, which r²SCAN+rVV10 in our DFT code relaxed, mostly from a learned potential's proposal. Each element's binding energies are tied to one measured line, so the functionals' agreement on their size shows little, and it's their changes between members that test them. The runs have a frozen core, and on our test molecules r²SCAN's 2p shifts of Al, Si, P and S were on average 6 to 7% larger than all-electron PySCF's, by up to 0.6 eV, and some metals' were off by as large a share or more. A small shift whose initial- and final-state parts nearly cancel can be off by a larger one. A member with unlike atoms of an element gives the sort that its note names. Unless the quantity names an element, that atom can be of another element from one member to the next, as the one that binds comes first. Outside metals each face has its own zero, its vacuum level, so a change of binding energy between faces includes that of their potentials, and spectra wouldn't show it as it stands. Members can differ in their site and coverage, and their own records have the known errors."], "members": [{"member": "bare α-Al₂O₃(0001)", "note": "1s of surface O bonded to 3 Al, and to B of the species; its sort is unchecked against measurements", "r²SCAN": 1.53, "HSE06": 1.55, "PBEsol": 1.5}, {"member": "hydroxylated α-Al₂O₃(0001), with 15.3 bridging OH per nm²", "note": "1s of surface O bonded to H and 2 Al, and to B of the species; its sort is unchecked against measurements", "r²SCAN": 2.66, "HSE06": 2.68, "PBEsol": 2.57}], "agreement": {"margin": 0.1, "all methods": {"on_each_member's_sign": {"agree": 2, "disagree": 0}, "on_each_pair's_order": {"agree": 1, "disagree": 0}}, "HSE06 against r²SCAN": {"on_each_member's_sign": {"agree": 2, "disagree": 0}, "on_each_pair's_order": {"agree": 1, "disagree": 0}, "mean_difference": 0.02, "mean_absolute_difference_as_percent_of_the_mean_size": 1.0, "mean_absolute_difference_in_changes_between_members_as_percent_of_their_mean_size": 0.0}, "PBEsol against r²SCAN": {"on_each_member's_sign": {"agree": 2, "disagree": 0}, "on_each_pair's_order": {"agree": 1, "disagree": 0}, "mean_difference": -0.06, "mean_absolute_difference_as_percent_of_the_mean_size": 2.9, "mean_absolute_difference_in_changes_between_members_as_percent_of_their_mean_size": 5.3}}}]}